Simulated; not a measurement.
{"formula": "Na2MnGe2Se6", "space_group": "I4/mcm", "property": "relaxed structure and ground state", "method": {"name": "PBEsol", "program": "VASP 6.6.1", "in_general": "The crystal is relaxed with density functional theory in VASP, a plane-wave PAW code, using PBEsol, a GGA functional, with spin. DFT starts from a learned potential's guess (PET-MAD or PET-OMat) where that lies near the starting structure, and from the starting structure too where the guess goes far. A few collinear magnetic orders are tried wherever a moment survives, and the relaxation keeps the starting symmetry unless such an order lowers it. All this is at 0 K, for perfectly ordered crystals, without zero-point energy, spin–orbit coupling, a Hubbard U or long-range dispersion forces. VASP gives the energies, forces and stresses, and our own optimiser moves the atoms and the cell, with the stress corrected for the finite cutoff."}, "values": {"volume_Å3_per_atom": 25.35, "density_g_per_cm3": 4.29, "formation_energy_eV_per_atom": -0.524, "band_gap_eV": 0.94, "least_direct_gap_eV": 0.98, "magnetic_order": "antiferromagnetic", "net_spin_moment_μB_per_formula_unit": 0.0, "largest_atomic_spin_moment_μB": 4.04}, "structure": {"cell": {"a": 7.719, "c": 18.72}, "sites": [["Na", "8f", 0, 0, 0.1114], ["Mn", "4b", 0, 0.5, 0.25], ["Ge", "8g", 0, 0.5, 0.0855], ["Se", "8h", 0.1666, 0.6666, 0], ["Se", "16l", 0.1727, 0.6727, 0.339]], "relaxed_in": "PBEsol", "starting_structure": "a measured one from the Crystallography Open Database", "before_relaxation": {"space_group": "I4/mcm", "cell": {"a": 7.772, "c": 19.077}, "sites": [["Na", "8f", 0, 0, 0.113], ["Mn", "4b", 0, 0.5, 0.25], ["Ge", "8g", 0, 0.5, 0.0842], ["Se", "8h", 0.1624, 0.6624, 0], ["Se", "16l", 0.1705, 0.6705, 0.3423]]}}, "measured": ["Measured at 153 K: a = 7.772 Å and c = 19.077 Å (Zhou et al., Journal of Materials Chemistry C, 2016; COD 7235124). The relaxed volume is 3.2% smaller. In the measured cell, the relaxed fractional coordinates put every atom within 0.07 Å of its measured place."], "notes_on_the_results": {"notes": ["Relaxed Na₂MnGe₂Se₆: space group I4/mcm, 22 atoms in the primitive cell, 25.35 Å³ per atom, 4.29 g/cm³", "Neighbours: Na has 8 Se (4 at 3.00 and 4 at 3.55 Å). Mn has 4 Se at 2.52 Å [MnSe₄ tetrahedron, angles 97 to 116°]. Ge has 4 Se (2 at 2.36 and 2 at 2.42 Å) [GeSe₄ tetrahedron, angles 97 to 113°]. Se1 has 2 Ge at 2.42 Å (83° apart) and 4 Na at 3.55 Å. Se2 has 1 Ge at 2.36 Å, 1 Mn at 2.52 Å (Ge–Se–Mn 78°) and 2 Na at 3.00 Å. The shortest Mn–Ge distance is 3.08 Å, Ge–Ge 3.20 Å and Na–Ge 3.89 Å.", "DFT ends in this structure both from the starting structure and from a learned potential's guess.", "Formation energy: −0.524 eV per atom, from bcc Na (space group Im-3m), α-Mn (space group I-43m, taken as ferrimagnetic, unlike the real metal), Ge (space group Fd-3m) and trigonal Se (space group P3_121).", "Magnetism: antiferromagnetic, with no net moment. Spins are opposed in all of the Mn–Mn pairs at 5.46 Å and in none at 7.72 Å. The spins form alternating (100) layers, 3.9 Å apart. The moments within atomic spheres, whose radii are about 0.4 of each atom's shortest bond and so grow with it, are Mn ±4.04 μB.", "This is the lowest state found from seven collinear starts. On the structure relaxed from parallel spins, rougher runs with fewer k-points give the states these energies in meV per Mn, by the share of Mn–Mn pairs that are opposed: this order (all at 5.46 Å and none at 9.36 Å), −20; half at 5.46 Å and half at 9.36 Å, −16.8; none at 5.46 Å and all at 9.36 Å, −14.6; half at 5.46 Å and all at 9.36 Å, −12.1; parallel, 0. With the full k-points, and relaxed only where that promised a gain, this state lies 22 meV per Mn below parallel spins. Relaxing this order promised next to no gain, so its structure is the one to which the parallel start relaxed. The list leaves out further states, from −11.7 up.", "Band gap (PBEsol): 0.94 eV, indirect. The least direct gap is 0.98 eV. That is in the zone of the magnetic cell, which is twice as large as the crystal's primitive cell and folds its bands."]}, "run_times": {"this_calculation": ["VASP, PBEsol single point, 15 runs (spin-polarised): from 47 s (22 atoms, 9 k-points, light settings) to 12 min (44 atoms, 18 k-points) on 32 vCPUs, summing to 68 min.", "The learned potential PET-OMat, finite-difference Hessian to precondition DFT's relaxation, 3 runs (22 atoms): 9 s each on 4 vCPUs (AMD EPYC), summing to 27 s.", "VASP, PBEsol relaxation, 3 runs (22 atoms, spin-polarised): from 2.3 min (9 k-points, 3 steps) to 5.5 min (3×3×3 k-mesh, 5 steps) on 32 vCPUs, summing to 12 min.", "VASP, PBEsol single point with band energies (44 atoms, 18 k-points, bands at 46 k-points, spin-polarised): 51 min on 32 vCPUs (AMD EPYC).", "Together these used 70 vCPU-hours."]}}